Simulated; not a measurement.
{"formula": "Na2RaCoV2O8", "space_group": "P-3", "property": "relaxed structure and formation energy", "method": {"name": "r²SCAN+U (U = 2.3 eV on Co and 1 eV on V)", "program": "dft", "known_error": "On oxides and halides with a U in our tests, it missed measured formation enthalpies by 0.03 eV per atom and volumes by 1% on average."}, "notes": ["DFT took every step of the relaxation. No distortion of lower symmetry was looked for, except any that an order of spins or orbitals brings, so the crystal may be unstable against one.", "The values with spin–orbit coupling rest on a further run, with no atom moved and the spins started along c. All the others leave it out.", "The hull is built from a list of measured and predicted phases of these elements, in the same method. Most of those were relaxed by a learned potential and then loosely by DFT, which in a few left the potential's cell as it was.", "The energies of the metals with a U, and of O₂, F₂ and Cl₂, each have a shift that is fitted to measured formation enthalpies.", "A label such as O1 counts that element's sites, in the structure's order.", "The formation energy is relative to bcc Na, bcc Ra, Co's fitted energy, V's fitted energy and O₂'s fitted energy.", "Nearly all the compounds of Ra from which the hull is built are copies of like elements' compounds, so a missing competing phase is likelier than usual.", "Radium has no stable isotope, so this crystal is radioactive.", "In our tests on oxides, the gap in r²SCAN with a U missed measured ones by 0.5 eV on average, and was about as often too wide as too narrow.", "r²SCAN+U can choose the wrong magnetic order, or give one to a crystal that really has none.", "With a U, an order of the d orbitals can distort a crystal far more than it really does."], "caution": "Some of these results are doubtful; see the notes after them.", "structure": {"cell": {"a": 5.543, "c": 7.161}, "sites": [["Na", "2d", "1/3", "2/3", 0.3282], ["Ra", "1a", 0, 0, 0], ["Co", "1b", 0, 0, 0.5], ["V", "2d", "1/3", "2/3", 0.7566], ["O", "2d", "1/3", "2/3", 0.9924], ["O", "6g", 0.0989, 0.3401, 0.6745]], "relaxed_in": "r²SCAN+U (U = 2.3 eV on Co and 1 eV on V)", "before_relaxation": {"source": "a guess, made by putting other elements into another crystal's structure, with its cell estimated from like compounds, by learned potentials and a fit to DFT's volumes", "space_group": "P-3m1", "cell": {"a": 5.587, "c": 7.118}, "sites": [["Na", "2d", "1/3", "2/3", 0.3343], ["Ra", "1a", 0, 0, 0], ["Co", "1b", 0, 0, 0.5], ["V", "2d", "1/3", "2/3", 0.7668], ["O", "2d", "1/3", "2/3", 0.0075], ["O", "6i", 0.1663, 0.8337, 0.6784]]}}, "values": {"formation_energy_eV_per_atom": -2.434, "energy_above_hull_meV_per_atom": 0, "band_gap_eV": 2.84, "gap_is_direct": false, "least_direct_gap_eV": 3.13, "density_g_per_cm3": 4.89, "volume_Å3_per_atom": 13.61, "magnetic_order": "ferromagnetic", "kind_of_order_is_decided_in_this_method": false, "net_moment_μB_per_formula_unit": 3.0, "formation_energy_with_spin_orbit_eV_per_atom": -2.433, "band_gap_with_spin_orbit_eV": 2.83, "dimensions_of_bonding": 3, "is_polar": false, "nearest_neighbours_Å": {"V–O": 1.69, "Co–O": 2.09, "Na–O": 2.38, "Ra–O": 2.87}, "neighbours": {"Na": "7 O (3 at 2.38, 1 at 2.40 and 3 at 2.96 Å) [3 more O at 3.17 Å]", "Ra": "12 O (6 at 2.87 and 6 at 3.20 Å) [distorted RaO₁₂ cuboctahedron]", "Co": "6 O at 2.09 Å [CoO₆ octahedron]", "V": "4 O (1 at 1.69 and 3 at 1.72 Å) [VO₄ tetrahedron]", "O1": "1 V at 1.69 Å, 1 Na at 2.40 Å and 3 Ra at 3.20 Å", "O2": "1 V at 1.72 Å, 1 Co at 2.09 Å (V–O–Co 151°), 2 Na at 2.38 and 2.96 Å and 1 Ra at 2.87 Å"}, "shortest_distances_of_other_pairs_Å": {"Na–V": 3.07, "Na–Co": 3.43, "Ra–Co": 3.58, "Ra–V": 3.64, "Co–V": 3.69, "Na–Ra": 3.97}, "lowest_mixture_of_other_formulas": [{"formula": "RaCo2V2O8", "space_group": "I4_1/acd", "share_of_atoms": 0.464, "formation_energy_eV_per_atom": -2.299, "structure_is_by_analogy": true}, {"formula": "Na3VO4", "space_group": "Pmn2_1", "share_of_atoms": 0.381, "formation_energy_eV_per_atom": -2.288, "structure_is_from": "the Materials Project"}, {"formula": "Ra3V2O8", "space_group": "R-3m", "share_of_atoms": 0.155, "formation_energy_eV_per_atom": -3.009, "structure_is_by_analogy": true}], "energy_above_that_mixture_meV_per_atom": -29}, "notes_on_the_results": {"notes": ["The lowest orders that were compared lie within 1 meV per magnetic atom of each other, so in this method the crystal would order only below about 10 K, if at all, unless other pairs of spins couple more strongly.", "The crystal's relaxation began in space group P-3m1 with 14 atoms in the primitive cell, and didn't keep that symmetry.", "Through its 7 O, Na shares a face with 1 V, edges with 3 Na, 3 Ra and 3 Co, and corners with 3 Ra and 4 V. Through its 12 O, Ra shares faces with 2 Co, edges with 6 Na, 6 Ra and 6 V, and corners with 6 Na. Through its 6 O, Co shares faces with 2 Ra, edges with 6 Na, and corners with 6 V. Through its 4 O, V shares a face with 1 Na, edges with 3 Ra, and corners with 4 Na and 3 Co.", "Another structure of this formula, one built by analogy with a form of Na₂BaCoV₂O₈, in space group P-3m1, lies 15 meV per atom above the crystal.", "The magnetic order is undecided, since the lowest states are too close to rank with confidence.", "The gap depends on the order: in r²SCAN+U and on the same k-points, another state, with opposed spins and no net moment, has a gap that is 0.06 eV wider.", "Occupations of the d shells' natural orbitals, out of 1 for each spin, with U = 2.3 eV on Co and 1 eV on V: Co, majority 1.00 × 2, 0.99, 0.98 × 2 and minority 0.99 × 2, 0.11 × 2, 0.04; V, majority 0.36 × 3, 0.30 × 2 and minority 0.35 × 2, 0.34, 0.30, 0.29.", "The electrons with a U may settle in several states, and this is the lowest that a search found in this cell. The orbitals with a U have less symmetry than the starting structure, and the atoms were free to follow.", "The band gap is indirect, from L to Γ. Both edges of the gap belong to the minority spin. The least direct gap within one spin lies at Γ."]}, "run_times": {"relaxation_and_ground_state": ["r²SCAN+U single point, 14 runs (14 atoms): from 13 s (32 k-points, spin-polarised, light settings) to 91 s (4×4×4 k-mesh, spin-polarised) on 4 vCPUs, summing to 11 min.", "r²SCAN+U single point, 4 runs (spin-polarised): from 33 s (28 atoms, 24 k-points, light settings) to 90 s (14 atoms, 75 k-points) on 16 vCPUs (Intel Xeon), summing to 3.4 min.", "r²SCAN+U search for the lowest filling of the orbitals, 4 runs (14 atoms, 18 k-points, spin-polarised, light settings): 25 s to 5.2 min each on 4 vCPUs, summing to 12 min.", "r²SCAN+U relaxation, 6 runs (spin-polarised): from 1.9 min (14 atoms, 48 k-points, 9 steps) to 8.9 min (14 atoms, 48 k-points, 25 steps) on 16 vCPUs (Intel Xeon), summing to 25 min.", "r²SCAN+U single point with band energies, 4 runs (14 atoms, spin-polarised): from 23 s (48 k-points, bands at 18 k-points) to 2.0 min (224 k-points, bands at 200 k-points) on 16 vCPUs (Intel Xeon), summing to 4.9 min.", "r²SCAN+U+SOC single point with band energies (14 atoms, 48 k-points, bands at 18 k-points): 87 s on 16 vCPUs (Intel Xeon).", "Together these used 11 vCPU-hours."]}}